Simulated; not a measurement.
{"property": "capture of carriers at a defect's level", "host": "Hf₀.₅Zr₀.₅O₂ in hafnia's polar orthorhombic form, with Hf and Zr in alternate (001) planes", "formula": "HfZrO4", "space_group": "Pc", "defect": "F on a site of O next to Ga on a site of Hf", "symbol": "F_O–Ga_Hf", "level": "(-1/-2)", "lies_on": "site 2 of O's 4 kinds (2 Hf and 1 Zr at a mean 2.11 Å in the crystal)", "series": ["Capture at the levels of F_O–Ga_Hf in Hf₀.₅Zr₀.₅O₂ in hafnia's polar orthorhombic form, with Hf and Zr in alternate (001) planes", "Capture at the (-1/-2) level of F_O in Hf₀.₅Zr₀.₅O₂ in hafnia's polar orthorhombic form, with Hf and Zr in alternate (001) planes, alone and with a neighbouring defect", "Capture at the (-1/-2) level of Ga_Hf in Hf₀.₅Zr₀.₅O₂ in hafnia's polar orthorhombic form, with Hf and Zr in alternate (001) planes, alone and with a neighbouring defect"], "method": "Every value is calculated by DFT, and not measured, in our plane-wave PAW DFT code. Each is under its method's name: the screened hybrid HSE06; DD-r²SCAN, which is r²SCAN with a share of 1/ε∞ = 0.205 of unscreened exact exchange; the middle-range hybrid HISS; or plain r²SCAN, whose gap is too narrow. The cell has 144 sites, on r²SCAN's lattice, with one mean-value k-point and smooth cutoffs centred on 510 eV (HSE06 and HISS) and 570 eV (DD-r²SCAN and r²SCAN). Each charge's start came from a search of many sites, shapes and spins in r²SCAN and HSE06, on an earlier build. HSE06 relaxed those starts. To find two states that a downhill path joins, one charge's structure is then given the other charge and relaxed. Each method relaxed both states at those spins, and followed each along the line through the minima, with closed shells kept unpolarised. Lower electronic states were searched for at both minima's structures, and not at the other points. The points take a looser SCF tolerance than the default, which moved a test's energy by under 0.2 meV. Where the carrier leaves its orbital on the defect, the difference of the two curves is extended as a straight line. Levels have Kumagai and Oba's correction (Phys. Rev. B 89, 195205), and count from that method's own band edges. The ions beyond the cell are added, as a second vibration that a point charge displaces, to the relaxation energies, Huang–Rhys factors, light, barriers and cross-sections. Cross-sections follow Alkauskas, Yan and Van de Walle (Phys. Rev. B 90, 075202), on each method's anharmonic curves. All take HSE06's electron–phonon coupling with the bands within 26 meV of the edge, uncorrected for the cell's charge, and a point charge's Sommerfeld factor at HSE06's harmonic mean mass. That analysis is by our own code. There is no spin–orbit coupling, dispersion term, vibrational entropy or narrowing of the gap by vibrations.", "lab_check": {"result": "This kind missed most of the marks that were set before it was compared with measurements. Only its levels passed. The figures are HSE06's, mostly for Si, Ge and GaN, and no gate oxide or silicon nitride was checked.", "levels": "Passed in HSE06 and DD-r²SCAN, and missed in the other two. 55 of 57 were found, and missed by 0.13 eV on average (10% of the gap), and by up to 0.67. DD-r²SCAN's missed by 0.13, HISS's by 0.18 and r²SCAN's by 0.28. Differences within a host missed by 0.14 eV, which is 90% of their mean size, though those over 0.2 eV had the right sign in 93% of pairs. The only three in oxides (Ga₂O₃ and ZnO) were all about 0.4 eV too shallow (34 to 71% of their depth). HSE06's gaps of GaN and AlN are 8% too narrow, and the other hybrids' 5 to 16% too wide. Oxides' gaps may be further off.", "relaxation_energies": "Missed. 20 were too large by 0.17 eV on average (53% of the measured mean), as an offset and not a factor, and the other hybrids' were larger still. In GaN about 0.07 eV of that comes from how the measured ones are defined. Changes within a host were good to 28%, and those over 0.1 eV had the right sign in 96% of pairs. Ten phonon energies were 37% too low, largely as they leave out the ions beyond the cell.", "light": "Missed. All 16 energies were too low, by 0.45 eV on average (17%; DD-r²SCAN's missed by 12% and HISS's by 11%) and by up to 1.3 in ZnO, though changes over 0.2 eV within a host all had the right sign. Ten widths in GaN were within 11% on average, but their order was unreliable.", "cross_sections": "Missed badly. 30 of 44 got a value. The 16 that release under three times their relaxation energy were off by a median factor of 10, and by up to 10⁵. The other 14 were off by a median factor of about 6,000, and by up to 10¹⁰ or more, nearly all too low, as were all 7 at attractive centres.", "barriers": "Missed. The cross-sections' own had a value for only 11, which missed by 0.02 eV on average, or as much as their size. Of the 16 classical barriers on the curves, 8 were under 0.1 eV, and the rest were 0.12 to 2.3 eV. So a high barrier or a small cross-section here doesn't show that the real capture is slow."}, "known_error": "A random sample, of 69 levels of 25 defects, was repeated in HSE06 in a cell about twice as large, at one k-point. In gaps over 2 eV the levels moved by 0.3% of the gap on average, the relaxation energies by 1.5% of their mean and the barriers by 5% of theirs. In narrower gaps those were 1.3%, 7% and 27%, the last mostly in a few cases. Cross-sections typically moved under twofold, but at worst by over 10⁵ (in Ge). By the later, fuller set of those repeats, about one in nine distances between the minima, and one in seven Huang–Rhys factors, moved by 10% or more. Searching 26 crossings in all coordinates changed their barriers by about 20% of their mean, and lowered 5 by over 0.1 eV. In a small cell, VASP's HSE06 repeated 172 sums of the two relaxation energies to 0.3% of their mean in the wider gaps, and to 0.5% in the narrower. In one more it ended in another electronic state, and was 55% higher. A barrier that rests on an extended curve is rough. Searching 61 defects again, with three times the random moves, found a lower state at 7 of their 183 stable charges (4%).", "definitions": "Q is the mass-weighted distance along the straight line from the higher charge's minimum (x = 0) to the lower's (x = 1). A charge's relaxation energy is its energy at the other's structure above its own minimum. Its phonon energy is from the cell's curvature along Q about that minimum, and its Huang–Rhys factor counts the phonons in its relaxation. A barrier on the curves is the least classical energy at which the two states meet, with the carrier at its band's edge. Tunnelling or a crossing off the line can make a real activation energy far lower, and a repulsive centre's field adds to it. Marcus's is (released − λ)²/4λ, for the mean relaxation energy λ, where the two are within twofold. A capture is inverted if it releases more than the final charge's relaxation energy. Light's energies are vertical ones, between the level and that band's edge. They're given where they lie in the gap and both charges keep the carrier on the defect, and don't show that it glows. A width is at half height, for a Gaussian. It takes one vibration along the line for all those in the cell, and so is narrower than they would give wherever soft and stiff ones both take part. A cross-section is for direct capture by many phonons alone, into one final structure, and is the coefficient over √(3kT/m), with the density-of-states mass. It leaves out capture through excited or hydrogen-like states, other vibrations, Auger capture and light, so a real one can be far larger. The carrier is taken to be in its band, though many oxides trap holes by themselves. A host's atom between the sites, with an empty site beside it, has sometimes just swung aside by about 1 Å, with its bonds whole. A small v is a vacancy.", "notes_with_values_in_HSE06_unless_they_name_another_method": ["In this host HSE06 traps a hole with no defect, about 0.35 eV from its band's edge. So a defect binds one only by as much as its level is deeper than that.", "Some of these results are doubtful; see the notes after them."], "band_gap_eV": {"HSE06": 5.62, "DD-r²SCAN": 6.33, "HISS": 6.49, "r²SCAN": 4.47}, "level_above_valence_band_eV": {"HSE06": 4.79, "DD-r²SCAN": 5.29, "HISS": 5.59, "r²SCAN": 3.99}, "distance_between_the_minima_u½Å": {"HSE06": 6.57, "DD-r²SCAN": 6.97, "HISS": 6.54, "r²SCAN": 6.97}, "longest_move_of_an_atom_Å": {"HSE06": 1.03, "DD-r²SCAN": 1.07, "HISS": 1.04, "r²SCAN": 1.07}, "part_of_each_relaxation_energy_from_ions_beyond_the_cell_eV": 0.29, "states": [{"charge": -1, "net_spin_μB": 1, "structure_in_HSE06": "One F lies on a 3-fold site of O, with 1 Hf at 2.08 Å, 1 Zr at 2.20 Å, 1 Ga at 2.55 Å and 1 O at 2.59 Å. One Ga lies 0.38 Å from a 7-fold site of Hf, with 5 O at 1.96 to 2.54 Å and 1 F at 2.55 Å. Those two atoms are 2.55 Å apart.", "relaxation_energy_eV": {"HSE06": 2.06, "DD-r²SCAN": 2.16, "HISS": 2.25, "r²SCAN": 1.95}, "phonon_energy_meV": {"HSE06": 26, "DD-r²SCAN": 26, "HISS": 28, "r²SCAN": 25}, "Huang_Rhys_factor": {"HSE06": 72.0, "DD-r²SCAN": 74.0, "HISS": 75.0, "r²SCAN": 69.0}}, {"charge": -2, "net_spin_μB": 0, "structure_in_HSE06": "One O lies between the sites, with 2 Zr at 2.03 to 2.06 Å, 1 Hf at 2.27 Å, 3 O at 2.42 to 2.56 Å and 1 Ga at 2.56 Å. One F lies 0.39 Å from a 3-fold site of O, with 1 Hf at 2.06 Å, 1 Zr at 2.11 Å, 3 O at 2.55 to 2.68 Å and 1 Ga at 2.61 Å. One Ga lies 0.61 Å from a 7-fold site of Hf, with 4 O at 2.06 to 2.57 Å and 1 F at 2.61 Å. A 3-fold site of O is empty, 1.09 Å from the O, 3.17 Å from the F and 1.66 Å from the Ga.", "relaxation_is_a_rough_one_from_an_extended_curve_in": "r²SCAN", "relaxation_energy_eV": {"HSE06": 1.22, "DD-r²SCAN": 1.33, "HISS": 1.4, "r²SCAN": 1.04}, "phonon_energy_meV": {"HSE06": 32, "DD-r²SCAN": 35, "HISS": 33, "r²SCAN": 33}, "Huang_Rhys_factor": {"HSE06": 33.0, "DD-r²SCAN": 34.0, "HISS": 37.0, "r²SCAN": 26.0}}], "electron_capture": {"reaction": "F_O–Ga_Hf(-1) + e⁻ → F_O–Ga_Hf(-2)", "centre": "repulsive", "energy_released_eV": {"HSE06": 0.83, "DD-r²SCAN": 1.04, "HISS": 0.9, "r²SCAN": 0.48}, "barrier_rests_on_an_extended_curve_in": "r²SCAN", "barrier_on_the_curves_eV": {"DD-r²SCAN": 0.06}, "Marcus's_barrier_eV": {"HSE06": 0.1, "DD-r²SCAN": 0.07, "HISS": 0.12, "r²SCAN": 0.17}, "absorbed_light_that_frees_the_carrier_eV": {"HSE06": 2.88, "DD-r²SCAN": 3.21, "HISS": 3.16, "r²SCAN": 2.43}, "direct_multiphonon_cross_section_at_300_K_cm²": {"HSE06": 2.5e-16, "DD-r²SCAN": 1.7e-15, "HISS": 4.1e-17, "r²SCAN": 6.6e-19}, "its_range_among_the_hybrids_in_decades": 1.6, "in_HSE06": {"coupling_eV_per_u½Å": 0.047, "coupling_taken_at": "F_O–Ga_Hf(-2)", "Sommerfeld_factor_at_300_K": 0.015, "coefficient_at_300_K_cm³_per_s": 2.2e-09, "cross_section_cm²": {"150 K": 1.9e-17, "450 K": 8.6e-16}, "its_activation_energy_near_300_K_eV": 0.09}}, "hole_capture": {"reaction": "F_O–Ga_Hf(-2) + h⁺ → F_O–Ga_Hf(-1)", "centre": "attractive", "energy_released_eV": {"HSE06": 4.79, "DD-r²SCAN": 5.29, "HISS": 5.59, "r²SCAN": 3.99}, "barrier_on_the_curves_eV": {"HSE06": "over 2.5", "DD-r²SCAN": "over 2.5", "HISS": "over 2.5"}, "Marcus's_barrier_eV": {"HSE06": 1.52, "DD-r²SCAN": 1.79, "HISS": 1.94, "r²SCAN": 1.04}, "emitted_light_eV": {"HSE06": 2.74, "DD-r²SCAN": 3.12, "HISS": 3.34, "r²SCAN": 2.04}, "its_width_at_0_K_eV": {"HSE06": 0.49, "DD-r²SCAN": 0.49, "HISS": 0.5, "r²SCAN": 0.47}, "doubts_on_the_cross_section": "An attractive centre often captures much faster through its hydrogen-like states.", "direct_multiphonon_cross_section_at_300_K_cm²": {"HSE06": "under 1e-24", "DD-r²SCAN": "under 1e-24", "HISS": "under 1e-24", "r²SCAN": "under 1e-24"}, "in_HSE06": {"coupling_eV_per_u½Å": 0.017, "coupling_taken_at": "F_O–Ga_Hf(-2)", "Sommerfeld_factor_at_300_K": 18.0}}, "agreement_between_methods": {"the_level_lies": {"in the gap's upper half": "HSE06, DD-r²SCAN, HISS and r²SCAN"}, "the_lower_barrier_on_the_curves_is": {"the electron's": "HSE06, DD-r²SCAN, HISS and r²SCAN"}, "the_electron's_capture_is": {"not inverted": "HSE06, DD-r²SCAN, HISS and r²SCAN"}, "the_hole's_capture_is": {"inverted": "HSE06, DD-r²SCAN, HISS and r²SCAN"}, "range_of_λ_among_the_hybrids_as_percent_of_its_mean": 11}, "atoms_in_HSE06": {"orbital_that_takes_the_carrier": "By Löwdin's projections at x = 0.44 and one k-point, which can make like atoms differ, it has 54% on Ga1 (mostly s), 8% on O1 (mostly p) and 5% on O3 (mostly p), and 3% on the half of the atoms that is furthest from the defect.", "bonds_and_near_distances_that_change_most_Å_from_-1_to_-2": ["O3–Hf2 3.404 → 2.271", "O3–Ga1 2.001 → 2.556", "O9–Zr4 3.435 → 3.006", "O1–Zr3 3.279 → 2.914", "Zr2–O9 2.174 → 2.313", "O2–Ga1 1.979 → 2.104"], "columns": "atom | place at x = 0, in Å from the defect's middle | move to x = 1, in Å | moments at x = 0 and 1, in μB | Bader charges likewise", "nearest_atoms": ["F1 | 1.05 -0.47 -0.54 | 0.04 -0.06 -0.19 | 0.03 0.00 | -0.82 -0.82", "Ga1 | -1.05 0.47 0.54 | 0.08 -0.26 0.14 | 0.47 0.00 | 1.49 0.91", "O1 | -1.72 -1.12 -0.40 | -0.20 0.08 -0.25 | 0.08 0.00 | -1.35 -1.36", "O2 | -2.28 1.62 1.58 | 0.01 -0.01 -0.03 | 0.05 0.00 | -1.37 -1.36", "O3 | -0.29 -0.39 2.18 | -0.15 0.28 0.98 | 0.04 0.00 | -1.35 -1.36", "Hf1 | 1.87 -2.17 0.33 | -0.04 0.03 0.00 | 0.00 0.00 | 2.79 2.78", "Zr1 | 1.49 0.73 -2.32 | 0.01 0.00 -0.04 | 0.01 0.00 | 2.75 2.75", "O4 | 0.47 2.08 1.64 | 0.01 0.00 0.03 | 0.03 0.00 | -1.36 -1.36", "O5 | -2.54 1.77 -1.06 | 0.02 -0.01 0.00 | 0.03 0.00 | -1.35 -1.34", "O6 | 3.57 -1.09 -0.41 | 0.00 0.00 0.03 | 0.00 0.00 | -1.38 -1.38", "O7 | 0.25 -3.03 -0.96 | -0.04 0.02 0.00 | 0.00 0.00 | -1.39 -1.40", "O8 | 0.43 2.14 -1.10 | -0.02 -0.09 0.04 | 0.04 0.00 | -1.36 -1.37", "Zr2 | 1.44 0.65 2.82 | -0.01 0.04 0.08 | 0.02 0.00 | 2.73 2.70", "Zr3 | -3.79 0.65 -2.23 | 0.03 -0.04 0.04 | 0.01 0.00 | 2.73 2.73", "O9 | 0.91 -0.37 4.66 | 0.21 0.14 0.34 | 0.00 0.00 | -1.38 -1.37", "Hf2 | -0.83 0.63 5.38 | 0.06 -0.05 -0.09 | 0.00 0.00 | 2.77 2.77", "Zr4 | 1.48 0.63 7.90 | -0.02 -0.02 -0.03 | 0.00 0.00 | 2.73 2.73"]}, "curves_in_HSE06": {"columns": "x | Q in u½Å | the cell's energy in eV above its own minimum, of F_O–Ga_Hf(-1) | of F_O–Ga_Hf(-2). Brackets mark a point that the curve leaves out, as one charge's electrons are changing their state there or before it, and a dash one that wasn't obtained.", "points": ["-0.72 | -4.71 | 2.635 | (3.786)", "-0.55 | -3.61 | 1.427 | (2.568)", "-0.38 | -2.50 | 0.629 | (1.746)", "-0.21 | -1.40 | 0.181 | 1.247", "0.00 | 0.00 | 0.000 | 0.933", "0.11 | 0.73 | 0.040 | 0.856", "0.22 | 1.46 | 0.146 | 0.795", "0.33 | 2.19 | 0.298 | 0.720", "0.44 | 2.92 | 0.480 | 0.613", "0.56 | 3.65 | 0.681 | 0.475", "0.67 | 4.38 | 0.898 | 0.320", "0.78 | 5.11 | 1.139 | 0.169", "0.89 | 5.84 | 1.421 | 0.050", "1.00 | 6.57 | 1.769 | 0.000", "1.19 | 7.84 | 2.690 | 0.249", "1.29 | 8.46 | 3.396 | 0.647", "1.40 | 9.16 | 4.538 | 1.465", "1.49 | 9.78 | 6.018 | 2.680"]}, "host_crystal": {"primitive_cell_Å": ["0.0000 5.0511 0.0000", "-0.0077 0.0000 5.0781", "5.2654 0.0000 -0.0080"], "supercell_matrix": [[-2, 1, -1], [1, -2, -1], [-1, -2, 1]], "nearest_image_Å": 12.5, "means_over_directions_in_r²SCAN": {"optical_permittivity": 4.88, "static_permittivity": 23.6, "mean_longitudinal_optical_phonon_meV": 83}, "masses_of_one_band_and_valley_in_HSE06": {"electron": {"density_of_states": 1.8, "harmonic_mean": 1.8}, "hole": {"density_of_states": 2.5, "harmonic_mean": 1.7}}}, "notes_on_the_results": {"notes_with_values_in_HSE06_unless_they_name_another_method": ["F_O–Ga_Hf(-1) is never the lowest charge (a negative U), by at least 0.21 eV: 0 and -2 are equal at 5.00 eV from the valence band's edge.", "At the other charge's structure F_O–Ga_Hf(-2) has a lower electronic state than the one whose values are given: by 0.12 eV in DD-r²SCAN (net spin 0 μB) and 0.09 eV in HISS (net spin 0 μB).", "In HSE06, DD-r²SCAN, HISS and r²SCAN an atom moves by over 0.6 Å, so one straight vibration describes the change only roughly."]}, "run_times": ["HSE06 relaxation and search for lower electronic states in our DFT code, 3 runs (144 atoms): 31 to 38 s each on one H100.", "HSE06 in our DFT code: both charges' relaxations, the points of both curves, and the searches for lower electronic states (144 atoms): 296 s on one H100.", "HSE06 relaxation of the perfect supercell, and band edges in the primitive cell, in our DFT code (144 atoms): 24 s on one H200.", "HSE06 electron–phonon couplings with the band edges in our DFT code (144 atoms): 63 s on one H100.", "DD-r²SCAN in our DFT code: both charges' relaxations, the points of both curves, and the searches for lower electronic states (144 atoms): 352 s on one H100.", "DD-r²SCAN relaxation of the perfect supercell, and band edges in the primitive cell, in our DFT code (144 atoms): 31 s on one H200.", "HISS in our DFT code: both charges' relaxations, the points of both curves, and the searches for lower electronic states (144 atoms): 369 s on one H100.", "HISS relaxation of the perfect supercell, and band edges in the primitive cell, in our DFT code (144 atoms): 34 s on one H200.", "r²SCAN in our DFT code: both charges' relaxations, the points of both curves, and the searches for lower electronic states (144 atoms): 1,244 s on 32 vCPUs (Intel Xeon 6975P-C).", "r²SCAN relaxation of the perfect supercell, and band edges in the primitive cell, in our DFT code (144 atoms): 30 s on 32 vCPUs (AMD EPYC)."]}